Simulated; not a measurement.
{"formula": "RbK3Mg2Ge2", "space_group": "Pm", "property": "relaxed structure and formation energy", "method": {"name": "r²SCAN", "program": "dft", "known_error": "On alloys and other crystals with few anions or none in our tests, it missed measured formation enthalpies by 0.05 eV per atom and volumes by 1.5% on average. Its competing phases and elements may have used any of our builds. Put on one zero, their energies agreed within 0.13 meV per atom in nine of ten, but about one magnetic run in fifty ended in another state."}, "notes": ["A learned potential took the relaxation's first steps, and DFT finished it. No distortion of lower symmetry was looked for, except any that an order of spins or orbitals brings, so the crystal may be unstable against one.", "The hull is built from a list of measured and predicted phases of these elements, in the same method. Most of those were relaxed by a learned potential and then loosely by DFT, which in a few left the potential's cell as it was.", "A label such as K1 counts that element's sites, in the structure's order.", "The formation energy is relative to bcc Rb, bcc K, hcp Mg and diamond Ge.", "Our list of phases has no other structure of this formula, so none was compared."], "caution": "Some of these results are doubtful; see the notes after them.", "structure": {"cell": {"a": 6.78, "b": 6.359, "c": 6.872, "beta": 104.4}, "sites": [["Rb", "1a", 0, 0, 0], ["K", "1a", 0.3416, 0, 0.6661], ["K", "1b", 0.08, 0.5, 0.4006], ["K", "1b", 0.7371, 0.5, 0.7341], ["Mg", "2c", 0.5415, 0.2504, 0.2016], ["Ge", "1a", 0.7813, 0, 0.4531], ["Ge", "1b", 0.2988, 0.5, 0.9513]], "relaxed_in": "r²SCAN", "before_relaxation": {"source": "a calculated one from the Open Quantum Materials Database", "space_group": "Pm", "cell": {"a": 6.827, "b": 6.382, "c": 6.873, "beta": 104.03}, "sites": [["Rb", "1a", 0, 0, 0], ["K", "1a", 0.3456, 0, 0.6618], ["K", "1b", 0.0723, 0.5, 0.3894], ["K", "1b", 0.726, 0.5, 0.7264], ["Mg", "2c", 0.5381, 0.2502, 0.1961], ["Ge", "1a", 0.781, 0, 0.449], ["Ge", "1b", 0.2918, 0.5, 0.9444]]}}, "values": {"formation_energy_eV_per_atom": -0.152, "energy_above_hull_meV_per_atom": 52, "cohesive_energy_eV_per_atom": 1.96, "band_gap_eV": 0.18, "gap_is_direct": false, "least_direct_gap_eV": 0.45, "density_g_per_cm3": 2.29, "volume_Å3_per_atom": 35.87, "magnetic_order": "none", "dimensions_of_bonding": 3, "is_polar": true, "nearest_neighbours_Å": {"Mg–Ge": 2.6, "K–Ge": 3.63, "Rb–K": 3.64, "K–K": 3.65}, "neighbours": {"Rb": "7 K at 3.64 to 4.59 Å, 4 Ge (1 at 3.68, 1 at 3.77 and 2 at 3.83 Å) and 4 Mg (2 at 3.93 and 2 at 4.03 Å)", "K1": "4 Ge (1 at 3.63, 1 at 3.72 and 2 at 3.78 Å), 3 Rb (1 at 3.64, 1 at 4.48 and 1 at 4.59 Å), 4 K (2 at 3.87 and 2 at 4.11 Å) and 4 Mg (2 at 3.93 and 2 at 4.09 Å)", "K2": "5 K (3 at 3.65 to 3.87 and 2 at 4.48 to 4.59 Å), 4 Ge (1 at 3.71, 1 at 3.74 and 2 at 3.83 Å), 4 Mg (2 at 3.90 and 2 at 4.04 Å) and 2 Rb at 4.15 Å", "K3": "4 Ge (1 at 3.64, 1 at 3.73 and 2 at 3.77 Å), 5 K (1 at 3.65 and 4 at 4.11 to 4.59 Å), 2 Rb at 3.87 Å and 4 Mg (2 at 3.91 and 2 at 4.09 Å)", "Mg": "2 Ge at 2.60 Å (179° apart), 2 Mg at 3.17 and 3.18 Å, 6 K at 3.90 to 4.09 Å and 2 Rb at 3.93 and 4.03 Å", "Ge1 and Ge2": "2 Mg at 2.60 Å (75° apart), 6 K at 3.63 to 3.83 Å and 2 Rb at 3.68 to 3.83 Å"}, "lowest_mixture_of_other_formulas": [{"formula": "Mg2Ge", "space_group": "Fm-3m", "share_of_atoms": 0.375, "formation_energy_eV_per_atom": -0.351, "structure_is_from": "the Materials Project"}, {"formula": "KGe", "space_group": "P-43n", "share_of_atoms": 0.25, "formation_energy_eV_per_atom": -0.29, "structure_is_from": "the Materials Project"}, {"formula": "K", "share_of_atoms": 0.25}, {"formula": "Rb", "share_of_atoms": 0.125}], "energy_above_that_mixture_meV_per_atom": 52}, "notes_on_the_results": {"notes": ["With a gap as narrow as this crystal's, r²SCAN can put the wrong valley lowest, as it does in Ge.", "No moments survive from a start with parallel spins.", "The band gap is indirect, from the zone-boundary point k = (0.5, 0, −0.5) to Γ. The least direct gap lies at Γ. Here k is in the reciprocal axes of the conventional cell.", "In r²SCAN, a gap as narrow as this crystal's is often half the real one, or less."]}, "run_times": {"relaxation_and_ground_state": ["The learned potential PET-MAD, first guess at the structure, which DFT may not use (8 atoms): 12 s on 4 vCPUs (AMD EPYC).", "r²SCAN single point, 3 runs (8 atoms): from 10 s (40 k-points, light settings) to 20 s (36 k-points, spin-polarised) on 4 vCPUs (Intel Xeon), summing to 49 s.", "r²SCAN relaxation, 2 runs (8 atoms): 11 s (72 k-points, 6 steps) and 12 s (150 k-points, 2 steps) on 16 vCPUs (Intel Xeon).", "r²SCAN single point with band energies (8 atoms, 90 k-points, bands at 151 k-points): 16 s on 16 vCPUs (Intel Xeon).", "r²SCAN single point with band energies (8 atoms, 90 k-points, bands at 10 k-points): 18 s on 4 vCPUs (Intel Xeon).", "Together these used 16 vCPU-minutes."]}}